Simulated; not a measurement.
{"formula": "SnP3", "space_group": "R-3m", "property": "pair of antisites", "of": {"defect": "P and Sn on each other's sites", "charge": 0}, "method": {"name": "r²SCAN supercell, relaxed in a fixed cell", "program": "dft", "known_error": "It wasn't checked against measurement; in our tests larger cells changed it by up to 0.52 eV, and may change it by more where the two atoms aren't neighbours or leave their sites."}, "notes": ["Two nearby atoms of unlike elements, from among P and Sn, were exchanged in a supercell of 48 atoms that repeats every 9.3 Å, and all atoms were relaxed in the fixed cell.", "The values leave out spin–orbit coupling."], "structure": {"cell": {"a": 7.401, "c": 10.769}, "sites": [["Sn", "6c", 0, 0, 0.2456], ["P", "18h", 0.1532, 0.8468, 0.5481]], "relaxed_in": "r²SCAN", "starting_structure": "a measured one from the Crystallography Open Database"}, "values": {"energy_to_exchange_two_nearby_atoms_eV": 0.84}, "ground_state": {"method": "r²SCAN", "program": "dft", "energy_above_hull_meV_per_atom": 12, "magnetic_order": "none"}, "notes_on_the_results": {"notes": ["The cheapest pair is P–Sn (2.68 Å), whose exchange takes 0.84 eV.", "The mean distance to the atoms that were nearest to each site goes from 2.22 to 2.59 Å with Sn on P's site (2 P) and from 2.82 to 2.79 Å with P on Sn's site (1 Sn and 5 P, which end at 2.30 to 3.24 Å). Those atoms are each site's nearest before the swap, and needn't be so afterwards.", "A learned potential (PET-OMat) gave DFT its first guesses, and found no other low minimum by pushing the atoms around this pair, leaving aside any in which it goes back. Also relaxed: P–Sn (2.97 Å), 0.45 eV higher. That comparison is only on the relaxation's coarser k-points. The relaxation kept any symmetry that the pair has, which may be all that stops its atoms from going back."]}, "run_times": {"this_property": ["The learned potential PET-OMat, relaxations of a supercell with an antisite pair (48 atoms, 2 defect positions): 26 s on 16 vCPUs (AMD EPYC).", "r²SCAN relaxation in a fixed cell, 3 runs (48 atoms, 18 k-points): from 30 s to 37 s (both of those: 5 steps) on 16 vCPUs (AMD EPYC), summing to 98 s.", "r²SCAN single point, 2 runs: 22 s (8 atoms, 1,008 k-points) and 2.6 min (48 atoms, 168 k-points) on 16 vCPUs (AMD EPYC).", "r²SCAN single point (8 atoms, 108 k-points): 11 s on 4 vCPUs (AMD EPYC).", "Together these used 81 vCPU-minutes.", "Its runs, timed or not, include those on the perfect crystal."]}}